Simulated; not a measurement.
{"formula": "KHF2", "space_group": "I4/mcm", "property": "point defect", "of": {"defect": "interstitial K"}, "method": {"name": "DD-RSH-CAM supercell at one k-point, with the atoms held where r²SCAN left them after a search in PBEsol, and corrected for its size", "program": "VASP 6.6.1, with our DFT code for the band gap and the permittivities, and pydefect 0.10.1 for the correction"}, "notes": ["Charges from +1 to −1 were calculated, in a supercell of 64 atoms whose images lie 10.4 Å apart. There, at one mean-value k-point, away from Γ, VASP relaxed seven defect structures with PBEsol, and then, with r²SCAN, the best at each charge that the defect held. A relaxation stops, often at its first step in the second functional, once it is predicted to gain under 4 meV more in the first or 8 meV in the second, and that gain is counted. One that runs out of steps may have up to 50 meV left. The size correction (after Kumagai and Oba) uses a static permittivity of 4.5 to 6.9 by axis.", "Only its likeliest places were calculated, so a lower one may have been missed.", "The remaining notes are on the crystal's structure and ground state.", "The gap of a halide in r²SCAN is typically 25 to 35% too narrow, by our tests."], "caution": "Some of these results are doubtful; see the notes after them.", "structure": {"cell": {"a": 5.615, "c": 6.731}, "sites": [["K", "4a", 0, 0, 0.25], ["H", "4d", 0, 0.5, 0], ["F", "8h", 0.1434, 0.6434, 0]], "relaxed_in": "r²SCAN", "starting_structure": "a measured one from the Crystallography Open Database"}, "values": {"stable_charges": null, "transition_levels": null}, "ground_state": {"method": "r²SCAN", "program": "our DFT code", "energy_above_hull_meV_per_atom": 0, "magnetic_order": "none"}, "notes_on_the_results": {"notes": ["VASP then ran DD-RSH-CAM on three of the defect's structures and on the perfect cell, with the atoms held. Those are the states that were stable in r²SCAN or might become so, and the hybrid hasn't tested any other charge. The valence-band top is the perfect cell's highest level, moved by r²SCAN's step from its k-point to the true top, and the gap of 14.0 eV is DD-RSH-CAM's by our DFT code. DD-RSH-CAM's share of exact exchange falls from 100% at short range to 53% at long range, which is the inverse of the crystal's electronic permittivity, and is half way between at 0.3 Å.", "Its levels in DD-RSH-CAM aren't settled, since at a charge of 0 and −1 a carrier has a wide orbital, which in so small a cell gains up to 1.0 eV too much by exchange with itself.", "Counting from the valence-band top, the study from r²SCAN's energies, in HSE06's gap of 9.4 eV, has (+1/0) shallow, about 0.22 eV from the conduction-band bottom by a hydrogen-like model.", "These further numbers aren't settled. By DD-RSH-CAM's own states, at +1, 0 and −1, (+1/0) lies 0.85 eV below the conduction-band bottom, and (0/−1) lies 0.41 eV below the conduction-band bottom. The energy of so spread an electron depends on the cell. At its one k-point, the perfect crystal's lowest empty level lies 0.42 eV above the conduction-band bottom, and the electron gains up to 0.99 eV by exchange with itself."], "on_the_method": {"known_error": "This sort of defect wasn't checked systematically, but donors' levels deeper than 0.1 eV were 0.4 eV from measured ones on average, and anion vacancies' 0.2 eV."}}, "run_times": {"this_property": ["Our DFT code, r²SCAN DFPT permittivity and Born charges with their ground state (8 atoms, 5×5×5 k-mesh, further k-points of its own for the field's response): 7 s on 4 vCPUs (AMD EPYC).", "Our DFT code, RPA@r²SCAN dielectric matrix at one q-point with its ground state (8 atoms, 4 k-points, 952 empty bands, 150 eV screening cutoff): 6 s on 16 vCPUs (AMD EPYC).", "Our DFT code, DD-RSH-CAM single point (8 atoms, 75 k-points): 13 s on 16 vCPUs (AMD EPYC).", "Our DFT code, DD-RSH-CAM's screened stand-in single point with band energies (8 atoms, 75 k-points, bands at 1 k-point): 16 s on 16 vCPUs (AMD EPYC).", "Our DFT code, r²SCAN single point (8 atoms, 5×5×5 k-mesh): 5 s on 4 vCPUs (AMD EPYC).", "Our DFT code, HSE06 single point with band energies, 2 runs (8 atoms, 75 k-points): 11 s (bands at 1 k-point) and 13 s (bands at 2 k-points) on 16 vCPUs (AMD EPYC).", "Our DFT code, r²SCAN single point with band energies (8 atoms, 6×6×6 k-mesh, bands at 4 k-points): 6 s on 4 vCPUs (AMD EPYC).", "Our DFT code, r²SCAN DFPT Γ-point phonons, permittivity and Born charges with their ground state (8 atoms, 5×5×5 k-mesh, further k-points of its own for the field's response): 14 s on 16 vCPUs (AMD EPYC).", "pydefect, finite-size charge corrections, 9 runs: 2 s each on 4 vCPUs (AMD EPYC), summing to 18 s.", "Its runs, timed or not, include those on the perfect crystal, and the semilocal search for the defect's structures."]}}